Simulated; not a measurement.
{"formula": "Sn4Te5", "space_group": "P-3m1", "property": "surface energy and work function", "of": {"face": "(0 1 -1 1)", "termination": "Te, with Sn at 0.50 Å, Sn at 0.86 Å, Te at 1.39 Å, Te at 1.69 Å and Te at 1.99 Å beneath it as cut"}, "method": {"name": "r²SCAN+rVV10 on a slab", "program": "dft", "known_error": "In our r²SCAN tests, work functions were 0.2 eV too low on average and up to 0.7 (37 faces of 16 crystals), and five elements' mean surface energies within 21% of measurement; compounds' are untested."}, "notes": ["The surface stress is rough: in our test on one face of a metal, it went from 0.8 to 1.9 N/m with the mesh and the thickness.", "Layers, chains or molecules can stay where the learned potential left them, with forces under the limit, so the outer atoms' moves are unsure.", "The cut breaks 12.8 Sn–Te (2.96 to 3.27 Å) bonds per nm², for the two new faces together.", "The slab is bare and stoichiometric. A learned potential (PET-OMat) chose its cut and starting positions, from which r²SCAN+rVV10 relaxed it, with its middle held. A reconstruction may have been missed, and no other thickness was tried.", "The values leave out spin–orbit coupling."], "structure": {"cell": {"a": 4.335, "c": 17.593}, "sites": [["Sn", "2c", 0, 0, 0.3256], ["Sn", "2d", "1/3", "2/3", 0.1074], ["Te", "1a", 0, 0, 0], ["Te", "2d", "1/3", "2/3", 0.4159], ["Te", "2d", "1/3", "2/3", 0.794]], "relaxed_in": "r²SCAN+rVV10", "starting_structure": "a guess, made by putting other elements into another crystal's structure, and relaxing or resizing it with learned potentials", "slab": {"atoms": 27, "thickness_A": 11.0, "surface_cell": {"a": 4.33, "b": 18.12, "gamma": 96.9}}}, "values": {"surface_energy_J_per_m2": 0.45, "work_function_eV": 4.6, "tensile_surface_stress_averaged_over_directions_N_per_m": 0.0, "outer_atoms_move_out_from_slab_middle_A": {"Te": -0.3}}, "ground_state": {"method": "r²SCAN+rVV10", "program": "dft", "energy_above_hull_meV_per_atom": 0, "magnetic_order": "none"}, "notes_on_the_results": {"notes": ["Another cut of this face gives 0.44 J/m²."]}, "run_times": {"this_property": ["The learned potential PET-OMat, first guess at the structure, which DFT may not use (9 atoms): 7 s on 4 vCPUs (AMD EPYC).", "The learned potential PET-OMat, screening and relaxations of candidate slabs, 3 runs (at most 112 atoms): from 62 s (1 face) to 4.5 min (14 faces) on 16 vCPUs, summing to 7.3 min.", "r²SCAN+rVV10 relaxation in a fixed cell, 5 runs (cell with vacuum): from 6 s (9 atoms, 81 k-points, 6 steps) to 1.7 min (27 atoms, 27 k-points, 7 steps) on 16 vCPUs, summing to 5.0 min.", "r²SCAN+rVV10 single point (9 atoms, 169 k-points, cell with vacuum): 29 s on 4 vCPUs (Intel Xeon).", "r²SCAN+rVV10 single point, 8 runs: from 15 s (9 atoms, 676 k-points) to 3.9 min (54 atoms, 26 k-points, cell with vacuum) on 16 vCPUs, summing to 10 min.", "Together these used 6.0 vCPU-hours.", "These runs were for 5 cuts of its faces together."]}}